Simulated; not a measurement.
{"formula": "Pt2Si3", "space_group": "P6_3/mmc", "property": "electric field gradients and quadrupole couplings", "method": {"name": "r²SCAN", "program": "dft", "known_error": "In our tests on 74 crystals, 83 quadrupole couplings of various elements lay typically 10% from the measured ones, and within 25% four times in five, though small ones can be far off."}, "notes": ["The gradients are for atoms at rest. Vzz is the tensor's principal value of largest size. A site's number counts its element's sites in the structure's order.", "Spin–orbit coupling is left out, which can move the gradients at and beside Pt. In our tests it moved some heavy elements' by next to nothing, and Bi's in Bi₂Se₃ by over half."], "structure": {"cell": {"a": 3.91, "c": 12.011}, "sites": [["Pt", "4f", "1/3", "2/3", 0.1369], ["Si", "2b", 0, 0, 0.25], ["Si", "4f", "1/3", "2/3", 0.5648]], "relaxed_in": "r²SCAN", "starting_structure": "a calculated one from the Materials Project"}, "values": {"sites": {"Pt": {"Vzz_1e21_V_per_m2": null}, "Si1": {"Vzz_1e21_V_per_m2": 3.58, "asymmetry": 0.0, "Vzz_axis": "along c"}, "Si2": {"Vzz_1e21_V_per_m2": 0.09, "asymmetry": 0.0, "Vzz_axis": "along c (towards a neighbouring Pt)"}}}, "ground_state": {"method": "r²SCAN", "program": "dft", "energy_above_hull_meV_per_atom": 17, "magnetic_order": "none"}, "notes_on_the_results": {"notes": ["In 10²¹ V/m², Vzz comes out as −0.7 (asymmetry 0.00) at Pt. That isn't given as a value, since it's what is left of large parts that cancel, on which our codes have disagreed.", "At Si2, a coarser mesh of k-points changes the gradient by 11%.", "By Löwdin's projections, Si1's p orbital along the axis of Vzz holds 0.84 electrons, and the two across it 1.00 each on average; Si2's p orbital along the axis of Vzz holds 0.90 electrons, and the two across it 0.89 each on average. These counts move charge from anions to cations, so they compare only between sites with like neighbours, and to about 0.03 electron. So small an imbalance says little about the gradient."]}, "run_times": {"this_property": ["r²SCAN single point with electric field gradients (10 atoms, 3,087 k-points): 5 s on 16 vCPUs (AMD EPYC).", "r²SCAN single point with electric field gradients (10 atoms, 1,536 k-points): 10 s on 4 vCPUs (AMD EPYC).", "r²SCAN single point (10 atoms, 676 k-points): 9 s on 4 vCPUs (AMD EPYC).", "Together these used 2.6 vCPU-minutes."]}}